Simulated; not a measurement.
{"property": "cleavage", "host": "RhAl", "host_structure": "B2", "plane": "(1 0 0)", "series": ["The cleavage of B2 RhAl", "The cleavage of B2 crystals on (1 0 0)"], "definition": "The work of separation is the energy to part the crystal at a cut, per unit area, and so is the sum of the two new faces' energies. The rigid one moves the two sides apart with no atom relaxed, and the traction is its slope with the opening. The cut is the one with the lowest relaxed work that was found in the plane's own cell, and the lowest work also counts any wider cell that was searched. Griffith's toughness is the stress intensity at which a sharp mode-I crack on this plane releases the lowest work, by anisotropic elasticity in plane strain. It is given as a range over the directions of the crack's front. It leaves out lattice trapping and plastic flow, so a ductile metal's real toughness is far higher. The z axis is the plane's normal, so a slab's upper face is (1 0 0).", "method": "r²SCAN in VASP 6.6.1 (a patched build), on 12 atoms that are 17.9 Å thick, in a cell of 2.98 × 2.98 Å, with about 12.5 Å of vacuum once they're apart. The learned potential PET-MAD ranked 1 cut of the plane's own cell, and searched the lowest for other forms, in 58 relaxations from shakes and bursts of heat. It searched 2 doubled cells and the 2×2 one likewise, for reconstructions and stepped cuts, in 1338 more. r²SCAN then relaxed the starts that are listed, and every value and structure here is DFT's. No atom was added or removed, and a reconstruction of a longer period would be missed. Proposed forms in which a layer peels off were left out, since in a metastable crystal they begin another phase. So were clean faces on which the search's heat or hard shakes had put an atom on another element's site, or sunk one metal below another, which takes diffusion. The slab's middle, with 4 of its atoms, was held as in the crystal. The rest was relaxed on 98 k-points, and the energy is on 242 k-points, with Methfessel–Paxton smearing of 0.2 eV and, where its faces differ, a dipole correction. A relaxation had that only if the slab has a gap and its two vacuum levels differ by over 1 eV. The closed cell has the same points in the plane, and its cut was opened by lengthening its third vector, with fewer points along that as it opens, which can move the curve's tail by up to 3% of the work. All values are from plane waves to 600 eV and the PAW datasets Rh_sv_GW and Al. Stresses were corrected for the basis's Pulay stress. Moments, parallel on each face, were tried on any d elements among the atoms that lose bonds. A magnetic state is given if it's over 4 meV lower, so where moments are just setting in, a traction can be too high by a few per cent of the peak. PBEsol, RPBE and r²SCAN+rVV10 repeated the key energies, and the traction at r²SCAN's peak, as single points on its structures, strained to their own lattices, but for r²SCAN+rVV10, which is on r²SCAN's. The other functionals had the starting moments of r²SCAN's magnetic states, and tried no others. Bader's charges are from critic2. Neighbours are listed out to 3.14 Å, or to 1.22 times the nearest one's distance if that is more, and gaps are those on the k-mesh. There is no spin–orbit coupling, zero-point motion or temperature.", "known_errors": "The main method missed its check against published measurements, most of them taken from abstracts or at second hand: Griffith's toughness was off by 64% (1.3 MPa√m) at the median of 12 measured planes of metallic crystals, and too low in 9, as plastic flow adds to the real one, and the order was right in 60% of the pairs whose measurements differ by over 30%. The plane of lowest toughness was one that is seen to cleave most readily in 36 of 47 crystals. In a sample of planes, a finer k-mesh or a thicker slab moved the work by under 1%, but by 3% where a face reconstructs deeply. Single points in a second code, our DFT code, on the same structures gave most works within 2%, and all within about 4%. With dispersion a slab still attracts its images: twice the vacuum raised such functionals' works by up to 0.013 J/m², which is 3% of a layered crystal's. A harder search of the wider cells was then added wherever a wider form competes, except in metallic elements, but such a plane may have a still lower one. The traction is that of the cut of the lowest rigid work, and on the learned potential another cut's peak is over 10% lower in 4% of planes.", "doubts": ["Some of these results are doubtful; see the notes after them."], "rigid_work_of_separation_J_per_m2": {"r2SCAN": 6.34, "PBEsol": 6.56, "RPBE": 5.45, "r2SCAN+rVV10": 6.91}, "relaxed_work_of_separation_J_per_m2": {"r2SCAN": 5.98, "PBEsol": 6.2, "RPBE": 5.1, "r2SCAN+rVV10": 6.54}, "relaxed_work_of_separation_in_a_wider_cell_J_per_m2": {"r2SCAN": 4.9, "PBEsol": 5.05, "RPBE": 4.09, "r2SCAN+rVV10": 5.47}, "agreement_on_the_lowest_work": "The methods span 1.38 J/m², or 28% of their mean size.", "peak_traction_GPa": {"r2SCAN": 34.3, "PBEsol": 34.0, "RPBE": 29.1, "r2SCAN+rVV10": 35.5}, "agreement_on_the_traction": "The methods span 6.4 GPa, or 19% of their mean size.", "opening_at_the_peak_r2SCAN_ang": 0.66, "Griffith_toughness_r2SCAN_MPa_sqrt_m": [1.26, 1.26], "stiffness_along_the_normal_r2SCAN_GPa": 367, "cut": {"bonds_broken_in_the_cell": "4 Rh–Al of 2.58 Å, 1 Rh–Rh of 2.98 Å, 1 Al–Al of 2.98 Å", "outermost_atoms": "1 Al on the upper face and 1 Rh on the lower", "gap_between_its_atomic_planes_ang": 1.49, "bonds_broken_per_nm2": 67.7, "rigid_work_per_broken_bond_r2SCAN_eV": 0.58}, "perfect_crystal_r2SCAN": {"space_group": "Pm-3m (221)", "conventional_cell_to_which_the_indices_refer": {"a_ang": 2.976}, "atoms": [{"element": "Rh", "neighbours_ang": "8 Al at 2.578, 6 Rh at 2.976", "bader_charge_e": -2.07}, {"element": "Al", "neighbours_ang": "8 Rh at 2.578, 6 Al at 2.976", "bader_charge_e": 2.07}]}, "rigid_opening_r2SCAN": {"columns": ["opening_ang", "energy_J_per_m2", "traction_GPa", "largest_moment_muB"], "rows": ["0 | 0.0 | 0.08 | –", "0.15 | 0.16 | 19.5 | –", "0.3 | 0.54 | 28.8 | –", "0.45 | 1.007 | 32.7 | –", "0.6 | 1.512 | 34.2 | –", "0.66 | 1.717 | 34.3 | –", "0.8 | 2.194 | 33.7 | –", "1.05 | 3.001 | 30.5 | –", "1.4 | 3.957 | 23.8 | –", "1.9 | 4.928 | 15.5 | –", "2.6 | 5.729 | 8.09 | –", "3.6 | 6.191 | 2.34 | 0.2", "apart | 6.343 | – | 0.24"]}, "starts_on_the_coarser_mesh_r2SCAN": [{"start": "the rigid cut", "work_J_per_m2": 6.07}, {"start": "a trial of moments", "work_J_per_m2": 5.98, "ended": "as the one given"}, {"start": "a shake of the best", "work_J_per_m2": 5.98}, {"start": "the potential's lowest", "cells": 2, "cut": "another, which is stepped", "work_J_per_m2": 4.94}, {"start": "the potential's lowest", "cells": 2, "cut": "another, which is stepped", "work_J_per_m2": 4.9, "ended": "as the one given"}], "relaxed_slab_r2SCAN": {"work_function_eV": {"upper_face": 4.07, "lower_face": 4.19}, "moment_muB_per_cell": 0.75, "outermost_atoms_of_the_upper_face": [{"element": "Al", "depth_ang": 0.0, "moved_outwards_ang": 0.0, "moved_sideways_ang": 0.0, "neighbours_ang": "4 Rh at 2.541, 1 Al at 2.963, 4 Al at 2.976", "bader_charge_e": 1.35, "moment_muB": 0.08}, {"element": "Rh", "depth_ang": 1.42, "moved_outwards_ang": 0.07, "moved_sideways_ang": 0.0, "neighbours_ang": "4 Al at 2.541, 4 Al at 2.608, 4 Rh at 2.976, 1 Rh at 3.037", "bader_charge_e": -2.34, "moment_muB": 0.26}], "outermost_atoms_of_the_lower_face": [{"element": "Rh", "depth_ang": 0.0, "moved_outwards_ang": -0.15, "moved_sideways_ang": 0.0, "neighbours_ang": "4 Al at 2.455, 1 Rh at 2.860, 4 Rh at 2.976", "bader_charge_e": -1.32, "moment_muB": 0.01}, {"element": "Al", "depth_ang": 1.26, "moved_outwards_ang": 0.08, "moved_sideways_ang": 0.0, "neighbours_ang": "4 Rh at 2.455, 4 Rh at 2.642, 4 Al at 2.976, 1 Al at 3.028", "bader_charge_e": 2.08, "moment_muB": 0.0}], "structure": {"cell_ang": [[2.976, 0.0, 0.0], [0.0, 2.976, 0.0], [0.0, 0.0, 28.9]], "atoms_ang": ["Rh 0.000 0.000 6.399", "Al -1.488 -1.488 7.663", "Rh 0.000 0.000 9.260", "Al -1.488 -1.488 10.690", "Rh 0.000 0.000 12.203", "Al -1.488 -1.488 13.691", "Rh 0.000 0.000 15.179", "Al -1.488 -1.488 16.668", "Rh 0.000 0.000 18.161", "Al -1.488 -1.488 19.659", "Rh 0.000 0.000 21.199", "Al -1.488 -1.488 22.622"]}}, "slab_in_the_wider_cell_r2SCAN": {"cell": "4.21 × 4.21 Å", "sort": "a stepped cut, which shares the atoms otherwise between the sides", "work_function_eV": 4.19, "outermost_atoms_of_either_face": [{"element": "Al", "depth_ang": 0.0, "neighbours_ang": "4 Rh at 2.463, 1 Al at 2.744", "bader_charge_e": 1.42}, {"element": "Rh", "depth_ang": 1.28, "neighbours_ang": "2 Al at 2.463, 2 Al at 2.487, 2 Al at 2.564, 5 Rh at 2.976", "bader_charge_e": -1.88}], "structure": {"cell_ang": [[2.976, -2.976, 0.0], [2.976, 2.976, 0.0], [0.0, 0.0, 30.4]], "atoms_ang": ["Rh 0.000 0.000 7.749", "Rh 2.977 0.000 7.749", "Al -1.488 -1.488 6.471", "Al 1.489 -1.488 9.073", "Rh 0.000 0.000 10.723", "Rh 2.977 0.000 10.723", "Al -1.488 -1.488 9.214", "Al 1.489 -1.488 12.159", "Rh 0.000 0.000 13.691", "Rh 2.977 0.000 13.691", "Al -1.488 -1.488 12.176", "Al 1.489 -1.488 15.179", "Rh 0.000 0.000 16.667", "Rh 2.977 0.000 16.667", "Al -1.488 -1.488 15.179", "Al 1.489 -1.488 18.182", "Rh 0.000 0.000 19.635", "Rh 2.977 0.000 19.635", "Al -1.488 -1.488 18.199", "Al 1.489 -1.488 21.144", "Rh 0.000 0.000 22.609", "Rh 2.977 0.000 22.609", "Al -1.488 -1.488 21.285", "Al 1.489 -1.488 23.887"]}}, "notes_on_the_results": {"doubts": ["From either of two starts, a single point for PBEsol's value kept under half the moments of the state that it repeats, so it may be another magnetic state's.", "From either of two starts, a single point for RPBE's value kept under half the moments of the state that it repeats, so it may be another magnetic state's.", "r²SCAN gave the host's atoms at the faces moments of up to 0.26 μB, though the crystal isn't a magnet. It tends to overstate metals' magnetism."]}, "run_times": ["r²SCAN relaxation of the crystal, in VASP (2 atoms): 193 s on 16 vCPUs (AMD EPYC).", "a search of cuts and their faces on the learned potential PET-MAD (12 atoms): 126 s on 16 vCPUs (Intel Xeon).", "r²SCAN relaxation of a slab, in VASP, 2 runs (12 atoms): 547 to 1,086 s each on 16 vCPUs (AMD EPYC, Intel Xeon).", "r²SCAN relaxation of a slab, from a shake, in VASP (12 atoms): 1,801 s on 16 vCPUs (AMD EPYC).", "r²SCAN single point of the closed cell, in VASP (12 atoms): 279 s on 16 vCPUs (AMD EPYC).", "r²SCAN single point of a slab, in VASP, 2 runs (12 atoms): 1,048 to 1,341 s each on 16 vCPUs (Intel Xeon).", "r²SCAN single point of a partly opened cut, in VASP, 11 runs (12 atoms): 153 to 1,052 s each on 16 vCPUs (AMD EPYC, Intel Xeon).", "PBEsol relaxation of the crystal, in VASP (2 atoms): 26 s on 16 vCPUs (Intel Xeon).", "PBEsol single point of the closed cell, in VASP (12 atoms): 111 s on 16 vCPUs (AMD EPYC).", "PBEsol single point of a slab, in VASP, 4 runs (12 atoms): 459 to 1,147 s each on 16 vCPUs (AMD EPYC).", "PBEsol single point of a partly opened cut, in VASP (12 atoms): 138 s on 16 vCPUs (AMD EPYC).", "RPBE relaxation of the crystal, in VASP (2 atoms): 26 s on 16 vCPUs (AMD EPYC).", "RPBE single point of the closed cell, in VASP (12 atoms): 103 s on 16 vCPUs (AMD EPYC).", "RPBE single point of a slab, in VASP, 3 runs (12 atoms): 444 to 997 s each on 16 vCPUs (AMD EPYC, Intel Xeon).", "RPBE single point of a partly opened cut, in VASP (12 atoms): 127 s on 16 vCPUs (AMD EPYC).", "r²SCAN+rVV10 single point of the closed cell, in VASP (12 atoms): 200 s on 16 vCPUs (AMD EPYC).", "r²SCAN+rVV10 single point of a slab, in VASP, 2 runs (12 atoms): 915 to 1,019 s each on 16 vCPUs (AMD EPYC).", "r²SCAN+rVV10 single point of a partly opened cut, in VASP (12 atoms): 264 s on 16 vCPUs (AMD EPYC).", "a search of faces in a wider cell on the learned potential PET-MAD, 6 runs (24 to 48 atoms): 214 to 1,941 s each on 16 vCPUs (AMD EPYC, Intel Xeon).", "r²SCAN relaxation of a slab, in VASP, 5 runs (24 atoms): 434 to 1,821 s each on 32 vCPUs (AMD EPYC).", "r²SCAN trial of moments, in VASP (24 atoms): 655 s on 32 vCPUs (AMD EPYC).", "r²SCAN single point of a slab, in VASP, 3 runs (24 atoms): 395 to 2,073 s each on 32 vCPUs (AMD EPYC).", "PBEsol single point of a slab, in VASP, 3 runs (24 atoms): 299 to 1,241 s each on 32 vCPUs (AMD EPYC).", "RPBE single point of a slab, in VASP, 2 runs (24 atoms): 231 to 1,168 s each on 32 vCPUs (AMD EPYC, Intel Xeon).", "r²SCAN+rVV10 single point of a slab, in VASP, 2 runs (24 atoms): 478 to 1,362 s each on 32 vCPUs (AMD EPYC).", "r²SCAN phonons and stiffness of the unstrained crystal, in VASP (32 atoms): 1,922 s on 32 vCPUs (AMD EPYC)."]}